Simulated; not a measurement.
{"formula": "C22H36N4O8", "space_group": "P-1", "property": "relaxed structure and formation energy", "method": {"name": "r²SCAN+rVV10", "program": "dft", "known_error": "On molecular and organic crystals with hydrogen in our tests, none with a Hubbard U, it put 14 formation energies 0.1 eV per atom below their measured enthalpies, and made volumes 5% too small, on average. Its competing phases and elements may have used any of our builds. Put on one zero, their energies agreed within 0.13 meV per atom in nine of ten, but about one magnetic run in fifty ended in another state."}, "notes": ["The hull is built from a list of measured and predicted phases of these elements, in the same method. Most of those were relaxed by a learned potential and then loosely by DFT, which in a few left the potential's cell as it was.", "The formation energy leaves out zero-point energy, which matters with so much hydrogen, and in our tests those of compounds rich in N–H bonds lay 0.06 to 0.19 eV per atom below their measured enthalpies.", "The cohesive energy is relative to free atoms, and not to free molecules.", "An organic compound can lie far above the hull and still keep, since its bonds change only over high barriers.", "The groups are judged by their atoms' distances, and leave out bonds to metals.", "A label such as C1 counts that element's sites, in the structure's order.", "The formation energy is relative to graphite, H₂ molecules, O₂ molecules and N₂ molecules.", "Our list of phases has no other structure of this formula, so none was compared.", "In a crystal of molecules, the gap in r²SCAN+rVV10 was typically 35 to 45% narrower than by G₀W₀ in our tests."], "structure": {"cell": {"a": 7.644, "b": 9.038, "c": 9.102, "alpha": 72.05, "beta": 76.2, "gamma": 79.05}, "sites": [["C", "2i", 0.0076, 0.2565, 0.4732], ["C", "2i", 0.0525, 0.5985, 0.6205], ["C", "2i", 0.0987, 0.2579, 0.2183], ["C", "2i", 0.1034, 0.1661, 0.371], ["C", "2i", 0.1761, 0.2208, 0.0679], ["C", "2i", 0.2929, 0.9669, 0.7392], ["C", "2i", 0.3147, 0.6986, 0.1849], ["C", "2i", 0.3215, 0.651, 0.9435], ["C", "2i", 0.3576, 0.1257, 0.681], ["C", "2i", 0.4196, 0.6983, 0.7746], ["C", "2i", 0.4382, 0.7149, 0.2841], ["H", "2i", 0.0157, 0.7791, 0.3999], ["H", "2i", 0.0301, 0.5059, 0.8648], ["H", "2i", 0.1279, 0.4952, 0.5893], ["H", "2i", 0.1689, 0.0472, 0.403], ["H", "2i", 0.1829, 0.7118, 0.9585], ["H", "2i", 0.1928, 0.9612, 0.673], ["H", "2i", 0.2088, 0.8, 0.1673], ["H", "2i", 0.2276, 0.9461, 0.8637], ["H", "2i", 0.2472, 0.593, 0.2472], ["H", "2i", 0.2438, 0.2176, 0.6904], ["H", "2i", 0.312, 0.5249, 0.9777], ["H", "2i", 0.3413, 0.6707, 0.7014], ["H", "2i", 0.3622, 0.7117, 0.4028], ["H", "2i", 0.4011, 0.1275, 0.8959], ["H", "2i", 0.4309, 0.146, 0.5591], ["H", "2i", 0.4193, 0.9595, 0.2033], ["H", "2i", 0.4494, 0.3803, 0.7102], ["H", "2i", 0.4446, 0.3675, 0.238], ["O", "2i", 0.1474, 0.3204, 0.9418], ["O", "2i", 0.2696, 0.0873, 0.0735], ["O", "2i", 0.4215, 0.6868, 0.0386], ["O", "2i", 0.4497, 0.858, 0.7178], ["N", "2i", 0.003, 0.4006, 0.2267], ["N", "2i", 0.4802, 0.1364, 0.7809]], "relaxed_in": "r²SCAN+rVV10", "before_relaxation": {"source": "a measured one from the Crystallography Open Database", "space_group": "P-1", "cell": {"a": 7.896, "b": 9.164, "c": 9.244, "alpha": 73.03, "beta": 76.55, "gamma": 77.82}, "sites": [["C", "2i", 0.0066, 0.2595, 0.4649], ["C", "2i", 0.0535, 0.5996, 0.6224], ["C", "2i", 0.0974, 0.259, 0.2173], ["C", "2i", 0.1015, 0.1704, 0.3644], ["C", "2i", 0.1764, 0.2235, 0.0681], ["C", "2i", 0.2969, 0.9728, 0.7387], ["C", "2i", 0.3194, 0.7067, 0.1832], ["C", "2i", 0.3199, 0.6628, 0.9441], ["C", "2i", 0.3624, 0.1248, 0.6831], ["C", "2i", 0.4138, 0.7039, 0.7812], ["C", "2i", 0.441, 0.7209, 0.279], ["H", "2i", 0.012, 0.7716, 0.4282], ["H", "2i", 0.027, 0.522, 0.848], ["H", "2i", 0.1209, 0.5174, 0.5854], ["H", "2i", 0.1574, 0.0691, 0.3925], ["H", "2i", 0.2031, 0.7233, 0.9538], ["H", "2i", 0.2149, 0.9687, 0.677], ["H", "2i", 0.229, 0.797, 0.1705], ["H", "2i", 0.2373, 0.9573, 0.8452], ["H", "2i", 0.2624, 0.6163, 0.2332], ["H", "2i", 0.2631, 0.2077, 0.6828], ["H", "2i", 0.3075, 0.5544, 0.9754], ["H", "2i", 0.3448, 0.6847, 0.7164], ["H", "2i", 0.3761, 0.7187, 0.3823], ["H", "2i", 0.408, 0.131, 0.882], ["H", "2i", 0.4271, 0.1364, 0.5784], ["H", "2i", 0.434, 0.947, 0.206], ["H", "2i", 0.4658, 0.3674, 0.7143], ["H", "2i", 0.4742, 0.3641, 0.2278], ["O", "2i", 0.1477, 0.3226, 0.947], ["O", "2i", 0.2713, 0.0926, 0.0708], ["O", "2i", 0.4189, 0.6937, 0.0394], ["O", "2i", 0.4459, 0.8588, 0.7247], ["N", "2i", 0.0018, 0.3998, 0.2277], ["N", "2i", 0.4788, 0.1356, 0.7834]]}}, "values": {"formation_energy_eV_per_atom": -0.311, "energy_above_hull_meV_per_atom": 179, "cohesive_energy_eV_per_atom": 4.54, "band_gap_eV": 4.09, "gap_is_direct": true, "least_direct_gap_eV": 4.09, "density_g_per_cm3": 1.4, "volume_Å3_per_atom": 8.23, "magnetic_order": "none", "covalent_groups_of_non_metals_per_formula_unit": {"C5H4NO2": 2, "C12H28N2O4": 1}, "dimensions_of_bonding": 0, "is_polar": false, "nearest_neighbours_Å": {"H–N": 1.03, "C–H": 1.08, "C–O": 1.26, "C–N": 1.36}, "neighbours": {"C1 and C4": "1 H at 1.08 Å and 2 C at 1.39 to 1.41 Å (C–C–C 107°)", "C2": "1 H at 1.08 Å, 1 N at 1.36 Å and 1 C at 1.39 Å (N–C–C 108°)", "C3": "1 N at 1.37 Å and 2 C at 1.39 and 1.47 Å", "C5": "2 O at 1.26 and 1.27 Å (124° apart) and 1 C at 1.47 Å", "C6, C7, C8 and C10": "2 H at 1.09 to 1.10 Å (108 to 109° apart), 1 O at 1.41 to 1.42 Å and 1 C at 1.50 to 1.51 Å (O–C–C 106 to 114°)", "C9 and C11": "2 H at 1.09 Å (110° apart), 1 N at 1.48 to 1.49 Å and 1 C at 1.50 to 1.51 Å (N–C–C 110 to 113°)", "H1, H3, H4, H5, H6, H7, H8, H9, H10, H11, H12, H13, H15, H17 and H18": "1 C at 1.08 to 1.10 Å", "H2 and H16": "1 N at 1.03 to 1.04 Å, facing 1 O at 1.76 to 1.83 Å (N–H···O 146 to 153°)", "H14": "1 N at 1.06 Å, facing 1 O at 1.66 Å (N–H···O 171°)", "O1 and O2": "1 C at 1.26 to 1.27 Å", "O3 and O4": "2 C at 1.41 to 1.42 Å (112 to 115° apart)", "N1": "1 H at 1.03 Å and 2 C at 1.36 and 1.37 Å (C–N–C 110°)", "N2": "2 H at 1.04 and 1.06 Å (104° apart) and 2 C at 1.48 and 1.49 Å (C–N–C 111°)"}, "lowest_mixture_of_other_formulas": [{"formula": "NH3·H2O", "space_group": "Pbca", "share_of_atoms": 0.4, "formation_energy_eV_per_atom": -0.675}, {"formula": "C", "share_of_atoms": 0.286}, {"formula": "H2O", "space_group": "R-3", "share_of_atoms": 0.171, "formation_energy_eV_per_atom": -1.067, "structure_is_from": "the Materials Project"}, {"formula": "CH4", "space_group": "I-43m", "share_of_atoms": 0.143, "formation_energy_eV_per_atom": -0.258, "structure_is_from": "the Materials Project"}], "energy_above_that_mixture_meV_per_atom": 179}, "measured": ["Measured at 294 K: a = 7.896 Å, b = 9.164 Å, c = 9.244 Å, α = 73.03°, β = 76.55° and γ = 77.82° (Zeng and Yin, Acta Crystallographica E, 2013; COD 2238150). The relaxed volume is 6.3% smaller. In the measured cell, the relaxed fractional coordinates put every atom but H within 0.11 Å of its measured place, and every H within 0.26 Å. A measured place of H is often rough, above all where it was found with X-rays, which hardly see H and put it too near the atom that it is bonded to."], "notes_on_the_results": {"notes": ["DFT reaches this structure both by itself and after a learned potential has taken the relaxation's first steps. No distortion of lower symmetry was looked for, except any that an order of spins or orbitals brings, so the crystal may be unstable against one.", "Its volume ends 6% smaller than in the measured structure from which it began. The calculation leaves out thermal and zero-point expansion.", "The strongest bonds, judged by their lengths, form separate C₁₂H₂₈O₄N₂ and C₅H₄O₂N groups, and the shortest contact between those is H–O at 1.66 Å. Between atoms other than H it is O–N at 2.72 Å.", "No moments survive from a start with parallel spins.", "The band gap is direct, at the zone-boundary point k = (0.5, 0, 0.5). Here k is in the reciprocal axes of the conventional cell."]}, "run_times": {"relaxation_and_ground_state": ["The learned potential PET-MAD, first guess at the structure, which DFT may not use (70 atoms): 40 s on 4 vCPUs (AMD EPYC).", "r²SCAN+rVV10 single point, 2 runs (70 atoms, 3×3×3 k-mesh, spin-polarised): 16 to 23 s each on 16 vCPUs.", "r²SCAN+rVV10 relaxation, 3 runs (70 atoms): from 14 s (12 k-points, 12 steps) to 39 s (3×3×3 k-mesh, 14 steps) on 16 vCPUs, summing to 84 s.", "r²SCAN+rVV10 single point with band energies, 2 runs (70 atoms, 3×3×3 k-mesh): 13 s (bands at 24 k-points) and 20 s (bands at 93 k-points) on 16 vCPUs (AMD EPYC).", "Together these used 44 vCPU-minutes."]}}